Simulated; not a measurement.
{"formula": "KInSe2", "space_group": "C2/c", "property": "electric field gradients and quadrupole couplings", "method": {"name": "r²SCAN+rVV10", "program": "dft", "known_error": "In our tests on 74 crystals, 83 quadrupole couplings of various elements lay typically 10% from the measured ones, and within 25% four times in five, though small ones can be far off."}, "notes": ["The gradients are for atoms at rest. Vzz is the tensor's principal value of largest size. A coupling is the size of eQVzz/h, for the isotope's tabulated quadrupole moment Q (Stone, IAEA, INDC(NDS)-0833, 2021). A site's number counts its element's sites in the structure's order.", "Spin–orbit coupling is left out, which can move the gradients at and beside In. In our tests it moved some heavy elements' by next to nothing, and Bi's in Bi₂Se₃ by over half.", "The remaining notes are on the crystal's structure and ground state.", "A real form can lie above another if it is made at high pressure or temperature. DFT can also misrank two forms, as r²SCAN puts rutile above anatase, and hcp Co above bcc.", "The gap in r²SCAN+rVV10 is typically 20 to 30% too narrow, by our tests."], "caution": "The crystal's structure or ground state is in some doubt; see the notes after the results.", "values": {"sites": {"K1": {"Vzz_1e21_V_per_m2": -0.52, "asymmetry": 0.74, "isotope": "39K", "quadrupole_coupling_size_MHz": 0.764, "highest_NQR_line_MHz": 0.416}, "K2": {"Vzz_1e21_V_per_m2": -0.34, "asymmetry": 0.31, "isotope": "39K", "quadrupole_coupling_size_MHz": 0.49, "highest_NQR_line_MHz": 0.249}, "In1": {"Vzz_1e21_V_per_m2": -1.93, "asymmetry": 0.76, "Vzz_axis": "at 43° to its shortest bond (to Se)", "isotope": "115In", "quadrupole_coupling_size_MHz": 36.0, "highest_NQR_line_MHz": 5.71}, "In2": {"Vzz_1e21_V_per_m2": -2.65, "asymmetry": 0.55, "Vzz_axis": "at 40° to its shortest bond (to Se)", "isotope": "115In", "quadrupole_coupling_size_MHz": 49.4, "highest_NQR_line_MHz": 8.03}, "Se1": {"Vzz_1e21_V_per_m2": -24.7, "asymmetry": 0.46}, "Se2": {"Vzz_1e21_V_per_m2": -22.5, "asymmetry": 0.48}, "Se3": {"Vzz_1e21_V_per_m2": -25.2, "asymmetry": 0.36}, "Se4": {"Vzz_1e21_V_per_m2": -23.4, "asymmetry": 0.47}, "Se5": {"Vzz_1e21_V_per_m2": -23.7, "asymmetry": 0.47}}}, "structure": {"cell": {"a": 11.438, "b": 11.441, "c": 15.463, "beta": 98.7}, "sites": [["K", "8f", 0.0174, 0.1684, 0.3853], ["K", "8f", 0.232, 0.416, 0.1218], ["In", "8f", 0.1019, 0.1977, 0.6515], ["In", "8f", 0.146, 0.4461, 0.8425], ["Se", "4e", 0, 0.4131, 0.25], ["Se", "4e", 0, 0.9402, 0.25], ["Se", "8f", 0.0587, 0.3107, 0.9495], ["Se", "8f", 0.1989, 0.0599, 0.5505], ["Se", "8f", 0.238, 0.1737, 0.2596]], "relaxed_in": "r²SCAN+rVV10", "starting_structure": "a measured one from the Crystallography Open Database"}, "ground_state": {"method": "r²SCAN+rVV10", "program": "dft", "energy_above_hull_meV_per_atom": 13, "magnetic_order": "none"}, "notes_on_the_results": {"notes": ["By Löwdin's projections, In1's p orbital along the axis of Vzz holds 0.56 electrons, and the two across it 0.53 each on average; In2's p orbital along the axis of Vzz holds 0.56 electrons, and the two across it 0.53 each on average. These counts move charge from anions to cations, so they compare only between sites with like neighbours, and to about 0.03 electron. In our tests an imbalance of under 0.2 electron followed the gradient poorly.", "The remaining notes are on the crystal's structure and ground state.", "The crystal lies 13 meV per atom above another structure of this formula, one built by analogy with a form of KTlSe₂, in space group I4/mcm."]}, "run_times": {"this_property": ["r²SCAN+rVV10 single point with electric field gradients (32 atoms, 48 k-points): 38 s on 16 vCPUs (AMD EPYC).", "r²SCAN+rVV10 single point (32 atoms, 48 k-points): 68 s on 16 vCPUs (AMD EPYC).", "Together these used 28 vCPU-minutes."]}}